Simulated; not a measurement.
{"formula": "Li3Dy2HoSe6", "space_group": "C2/m", "property": "refractive index and optical absorption", "method": {"name": "r²SCAN by independent particles, moved to HSE06's gap, without excitons, local fields, phonons or spin–orbit coupling", "program": "our DFT code", "known_error": "We have no test with 4f electrons held in the core, and in our tests on 54 other crystals with direct gaps over 1.2 eV, it missed the refractive index measured below the gap by 3% on average."}, "notes": ["The 4f electrons of Dy and Ho are held in the core, so every transition from or to them is missing, and the real crystal can absorb light below these onsets.", "The onsets share the error of HSE06's gap. In our tests on six semiconductors with 4f electrons in the core, HSE06's gap was narrower than the measured one, mostly an edge of absorption, by 0.35 eV on average and by up to 0.6.", "Coordinates of k are in the reciprocal axes of the conventional cell.", "The remaining notes are on the crystal's structure and ground state.", "Dy and Ho are calculated as trivalent, with their 4f electrons held in the core, so those moments and levels are left out. Their PAW files are pslibrary's, regenerated with an added f projector that was set by agreement with VASP.", "The gap in r²SCAN is typically 20 to 30% too narrow, by our tests."], "caution": "Some of these results are doubtful; see the notes after them.", "values": {"refractive_index_at_long_wavelengths": 2.47, "electronic_permittivity": 6.1, "refractive_index_at_589_nm": 2.64, "refractive_index_at_589_nm_by_polarisation": {"perpendicular to the ab plane": 2.54, "along b": 2.69, "along a": 2.69}, "birefringence_at_long_wavelengths": 0.109, "birefringence_at_589_nm": 0.149, "abbe_number": null, "onset_of_direct_absorption_at_1_per_μm_eV": 3.52, "onset_above_band_gap_eV": 1.16, "onset_of_direct_absorption_at_10_per_μm_eV": 3.57, "direct_absorption_at_589_nm_per_μm": 0, "efficiency_of_an_ideal_solar_cell_0.5_μm_thick_by_direct_absorption_percent": 0.8}, "structure": {"cell": {"a": 7.011, "b": 12.142, "c": 6.894, "beta": 109.82}, "sites": [["Li", "2a", 0, 0, 0], ["Li", "4g", 0, 0.334, 0], ["Dy", "4h", 0, 0.1667, 0.5], ["Ho", "2d", 0, 0.5, 0.5], ["Se", "4i", 0.2514, 0, 0.7508], ["Se", "8j", 0.2501, 0.1661, 0.2489]], "relaxed_in": "r²SCAN", "starting_structure": "a calculated one from the Alexandria database"}, "ground_state": {"method": "r²SCAN", "program": "our DFT code", "energy_above_hull_meV_per_atom": 0, "magnetic_order_without_4f_moments": "none"}, "notes_on_the_results": {"notes": ["Every transition is moved up by 0.43 eV, which makes the least direct gap 2.96 eV, as in HSE06. The band gap in HSE06 is 2.36 eV, and without phonons nothing is absorbed between the two.", "The transition across r²SCAN's least direct gap, at a point near k = (0.01, 0.75, 0), is forbidden or nearly so: its Kane energy 2|p|²/m is under 0.01 eV. The first transition at that point whose mean Kane energy is 1 eV or more lies 0.68 eV higher.", "Direct absorption that is under 1 per μm, but can still matter in a thick piece, begins at the least direct gap of 2.96 eV.", "The polarisations' onsets lie close together: their spread, from where one reaches 1 per μm to where all do, is 0.02 eV.", "Up to 10 eV, the mean ε₂, smoothed by 0.1 eV, has peaks of 13 at 4.0 eV and 11 at 7.0 eV.", "The mean index rises by 0.1504 from 656 to 486 nm, for an Abbe number of 10.9, which doesn't count, since with phonons the crystal would absorb some of that light across its indirect gap.", "Sunlight (AM1.5G) offers 8.1 mA/cm² above the band gap of 2.36 eV, of which a film 500 nm thick on a mirror, with no reflection at its front, absorbs 0.4 by direct transitions. With only the radiative loss of a perfect absorber with that gap, a film's efficiency would be 0.8%. With so indirect a gap a real film also absorbs with a phonon's help, as silicon does, and could be far more efficient."]}, "run_times": {"this_property": ["Our DFT code, HSE06 single point with band energies (12 atoms, 36 k-points, bands at 3 k-points): 2.0 min on 16 vCPUs (Intel Xeon).", "Our DFT code, r²SCAN single point with independent-particle optics (12 atoms, 4×4×4 k-mesh, 136 bands, k·p interpolation between the k-points): 3.0 min on 4 vCPUs (Intel Xeon).", "Our DFT code, r²SCAN single point with independent-particle optics (12 atoms, 4×4×4 k-mesh, 1 k-point for the optics, 39 empty bands): 29 s on 4 vCPUs (Intel Xeon).", "Together these used 47 vCPU-minutes."]}}